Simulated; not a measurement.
{"formula": "ZrPdGa", "space_group": "P6_3/mmc", "property": "optical response and colour of a metal", "method": {"name": "r²SCAN", "program": "dft", "known_error": "In our tests on 21 metals, its reflectance near 633 nm missed the measured one by 4 percentage points in the median, but by 19 to 28 in copper, TiN and AuAl₂, and in an earlier test by 38 in VN."}, "notes": ["The spectrum is that of independent particles, without local fields or spin–orbit coupling. The free electrons' damping isn't calculated, but taken as 0.1 eV. The transitions between bands are smeared by 0.1 eV, and their lifetimes, which would smooth peaks and dips, are left out.", "A reflectance is a flat surface's at normal incidence, and the colour is that of its mirror reflection in daylight. They and ε are means over polarisations. The film is free-standing and has that mean ε, and the sunlight is AM1.5G. The sphere is far smaller than the wavelength, and a value for a range is a mean over photon energy.", "These are the figures of the magnetic order that is given, and can change much with that order. The plasma energy and colour can be far off if the moments are false. Its magnetic order, with its orbitals, has less symmetry than the structure, and so adds to any difference between polarisations. Domains, or warmth, would average that part out.", "The lowest plasmon is taken as the first energy at which ε₁ rises through zero with an ε₂ under 2, or under 5 if that zero is sharp. The strongest peak of energy loss can lie far higher. Over 8 eV ε₁ often grazes zero, so the plasmon can be many eV wide, and another zero could have counted. Its energy hasn't been tested against measurement."], "caution": "The crystal's structure or ground state is in some doubt; see the notes after the results.", "structure": {"cell": {"a": 4.486, "c": 5.887}, "sites": [["Zr", "2a", 0, 0, 0], ["Pd", "2c", "1/3", "2/3", 0.25], ["Ga", "2d", "1/3", "2/3", 0.75]], "relaxed_in": "r²SCAN", "starting_structure": "a calculated one from the Alexandria database"}, "values": {"unscreened_plasma_energy_of_free_electrons_eV": 3.86, "least_unscreened_plasma_energy_over_polarisations_eV": 3.39, "polarisation_of_plasmon_and_onset": "along c", "lowest_plasmon_eV": 14.79, "interband_onset_eV": null, "reflectance_percent": {"450 nm": 49, "550 nm": 55, "633 nm": 52, "650 nm": 52}, "permittivity_at_633_nm": {"ε1": 2.2, "ε2": 18}, "interband_ε2": {"0.5 eV": 62, "0.75 eV": 36, "1 eV": 23, "1.25 eV": 19, "1.5 eV": 21, "2 eV": 19, "3 eV": 13, "5 eV": 9.2}, "colour_CIELAB": {"L*": 78, "a*": -2, "b*": 4, "C*": 4}, "sunlight_absorbed_by_an_opaque_piece_percent": 43, "daylight_through_a_10_nm_film_percent": 25, "width_of_hyperbolic_range_eV": 0.0, "absorption_of_a_small_sphere_in_water_um2_per_um3": {"400 to 700 nm": 14, "700 to 1350 nm": 4.9}, "mean_interband_ε2_from_800_to_2500_nm": 29}, "ground_state": {"method": "r²SCAN", "program": "dft", "energy_above_hull_meV_per_atom": 46, "magnetic_order": "antiferromagnetic", "kind_of_order_is_decided_in_this_method": false}, "notes_on_the_results": {"notes": ["The free electrons' plasma energy is 3.86 eV (3.4 across c and 4.6 along c). The plasmon is given for light polarised along c, where the crystal conducts best. That polarisation's ε₁ first rises through zero at 4.56 eV, but with an ε₂ of 7.0 that is too damped to count as a plasmon. The lowest zero that is sharp, or has little loss, is the plasmon at 14.79 eV.", "For light polarised along c, the ε₂ of the transitions between bands is already over 1 at 0.3 eV, the lowest energy that is looked at, so no onset is given. A clear window, in which it stays under 1 just above the plasmon, is looked for only where the plasmon lies under 5 eV.", "At 633 nm, by axis, ε is 6.7 + 18i across c and −6.8 + 19i along c. Depending on the polarisation, it reflects 47% across c and 61% along c, a contrast of 14 points.", "The absorption of a small sphere of it in water has no strong, clear peak between 0.5 and 5 eV, but rises to 52 μm² per μm³ by 5 eV. The sphere's plasmon needs ε₁ near −3.5 and a small ε₂.", "From 0.89 eV to 4.42 eV, ε₁ is negative for one polarisation and positive for another, and that is the widest of several such stretches. But to count as hyperbolic it has to be larger in size than ε₂ in both, and no such range is 0.05 eV wide. Within that stretch it comes nearest at 1.32 eV, where ε is 12 + 18i across c and −33 + 22i along c.", "The remaining notes are on the crystal's structure and ground state.", "The crystal lies 46 meV per atom above another structure of this formula, one built by analogy with a form of HfPdGe, in space group P2_1/m.", "The magnetic order is undecided, since the lowest states are too close to rank with confidence. Only some starts reach its moments, and DFT often gives such a metal moments that the real one lacks, so this one's may not be real."]}, "run_times": {"this_property": ["r²SCAN single point with independent-particle optics (12 atoms, 864 k-points, 188 bands, k·p interpolation between the k-points, spin-polarised): 7.0 min on 16 vCPUs (Intel Xeon)."]}}